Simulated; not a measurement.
{"property": "migration barrier, by several methods", "host": "ZnO", "host_structure": "wurtzite", "defect": "interstitial Si", "charge": 4, "unpaired_electrons": 0, "definition": "The highest point of the lowest path that was found on which the guest can travel without end in at least one direction, counted from the defect's lowest form (a form is a relaxed local minimum), at a fixed charge and spin. As for diffusion in equilibrium, the path needn't pass through that form, though a guest that starts there has to get out of it first. The guest may take a host atom's site while that atom stays beside it (within 3.3 Å for the lowest form, unless the path has a lower one, and about 4.7 Å on the way, or 0.3 Å more in the larger cell). It leaves out the energy to form the defect, and any trapping at others. That path is r²SCAN's, for travel within the (0 0 1) plane. A rough first look in r²SCAN tried the charges +4, +2 and 0, and set aside 0, for which it had no lowest form that held its carriers. This one was taken as the lowest of the rest over part of the gap. It needn't be the stable one at a given Fermi level.", "in_every_method": "The structures are r²SCAN's, in fixed supercells on the host's r²SCAN lattice, and the other methods' values are at those. A method shares the doubts of those that it builds on. There is no zero-point, thermal or spin–orbit term, and the two functionals have no added dispersion term. The values are for supercells with no spin polarisation, and a state with opposite moments on two parts of the defect can be lower. A charged cell has a uniform background, and no correction, which would nearly cancel in a barrier.", "check_against_measurements": "The only measured barriers of interstitials in oxides were of H, Li and He in TiO₂, SnO₂ and In₂O₃. The methods agreed far better with each other than with those. The search can miss a lower form or path, which no later method would mend, and a measured barrier can include trapping or be along a harder direction.", "methods": [{"method": "r²SCAN", "program": "dft", "how": "Plane-wave PAW DFT, on the host's r²SCAN lattice, with the supercell fixed and all atoms free. Forms were relaxed from many starts and joined by climbing-image elastic bands, in r²SCAN at 420 eV, in 96 sites with one mean-value k-point. The search then went on from its low forms and hops in 300 sites with one mean-value k-point. In all it took 149 relaxations and 112 bands in r²SCAN. r²SCAN's barrier is from single points on the deciding structures, at 520 eV with 2×2×2 k-points. Those runs were made earlier, and aren't among the times below.", "known_error": "It missed 5 measured barriers in oxides by 0.42 eV on average (at worst 1.16 too low).", "barrier_eV": 2.39}, {"method": "HSE06", "program": "dft", "how": "r²SCAN's value, plus the change from r²SCAN to HSE06 in self-consistent single points, in 96 sites at 520 eV with one mean-value k-point.", "known_error": "It missed 5 measured barriers in oxides by 0.44 eV on average (at worst 1.17 too low).", "barrier_eV": 2.38}, {"method": "RPA+ on r²SCAN's orbitals", "program": "dft", "how": "r²SCAN's value, plus the change from r²SCAN to exact exchange with random-phase correlation and a local short-range correction, evaluated once on r²SCAN's orbitals. That is for the whole cell of 96 sites at 500 eV, without the cores' correlation, at the one k-point (½, ½, 0).", "known_error": "It missed 5 measured barriers in oxides by 0.47 eV on average (at worst 1.16 too low). Another k-point moved its change by up to 0.24 eV in a test with a small gap, and by 0.03 or less in four others.", "barrier_eV": 2.64, "each_run_with_its_scf": ["28.0 minutes on 32 vCPUs, with 26 GiB", "29.2 minutes on 32 vCPUs, with 26 GiB"]}, {"method": "RPA+ on HSE06's orbitals", "program": "dft", "how": "HSE06's value, plus the change from HSE06 to exact exchange with random-phase correlation and a local short-range correction, evaluated once on HSE06's orbitals. That is for the whole cell of 96 sites at 500 eV, without the cores' correlation, at the one k-point (½, ½, 0).", "known_error": "It missed 5 measured barriers in oxides by 0.47 eV on average (at worst 1.16 too low). Other k-points moved its change by up to 0.05 eV in five hops in Si and Ge.", "barrier_eV": 2.63, "each_run_with_its_scf": ["37.0 minutes on 32 vCPUs, with 35 GiB", "43.7 minutes on 32 vCPUs, with 35 GiB"]}, {"method": "CCSD(T) embedded in RPA+", "program": "dft", "how": "The value in RPA+ on HSE06's orbitals, plus the change when coupled cluster with singles, doubles and perturbative triples replaces it for a region around the defect, in the same cell and at the same k-point. It keeps about 8 to 11 virtual natural orbitals for each occupied one, with an MP2 correction for more. The rest of the crystal stays in RPA+.", "known_error": "It missed 5 measured barriers in oxides by 0.46 eV on average (at worst 1.13 too low). A larger region or more virtual orbitals moved it by up to 0.03 eV in five simple closed-shell hops.", "why_null": "It wasn't run, since a region of whole shells, with all the nearest neighbours of the atoms that change, would have over about 48 occupied orbitals, the limit that was set for these machines' memory.", "barrier_eV": null}], "structures": {"about": "r²SCAN's places in the smaller cell, in Å, of the atoms near the change, at the minimum and then at the saddle, where like atoms are paired by nearness. The saddle needn't lie beside the minimum, so the arrows needn't show a single hop, and an atom's periodic image may be nearer to the guest than the place that is shown.", "unit_cell_ang": [[3.235, 0.0, 0.0], [-1.618, 2.802, 0.0], [0.0, 0.0, 5.211]], "supercell_ang": [[0.0, 0.0, 10.422], [0.0, 11.207, 0.0], [-9.705, -5.603, 0.0]], "atoms": ["Si 0.00 0.00 0.00 → -0.02 0.61 -1.01", "O 0.08 3.75 -0.66 → 0.07 2.46 -0.98", "O 0.01 -0.03 1.66 → 0.08 -0.08 2.55", "Zn 2.90 -3.56 0.90 → 1.94 -3.04 -0.06", "Zn 1.62 0.92 -2.65 → 1.75 1.00 -3.34", "Zn 1.42 -2.68 -0.93 → 0.95 -0.89 1.03", "O -0.10 -1.55 -0.59 → -0.08 -1.38 -0.58", "O -1.34 0.81 -0.54 → -1.64 0.76 -0.66", "O 1.39 0.73 -0.54 → 1.45 0.60 -0.22", "O 0.02 0.04 -3.30 → 0.06 0.23 -2.64", "O 1.73 -4.59 -0.59 → 1.62 -4.79 -0.67", "O 3.25 -2.01 -0.59 → 3.32 -1.90 -0.64", "O 3.23 0.00 -3.18 → 3.30 -0.07 -3.27", "O 1.62 2.76 -3.26 → 1.68 2.89 -3.36", "O 1.70 -2.85 2.22 → 1.56 -2.70 1.88", "Zn -1.50 2.85 0.00 → -1.66 2.72 -0.03", "Zn 1.62 2.78 0.00 → 1.72 2.67 0.07", "Zn 0.02 3.71 -2.64 → 0.01 3.60 -2.68", "Zn 0.07 5.62 0.01 → -0.04 5.99 0.15", "Zn -1.64 0.94 2.57 → -1.65 0.92 2.59", "Zn 1.67 0.97 2.58 → 1.76 1.06 2.81", "O 1.58 -2.79 -3.02 → 1.62 -2.82 -3.11", "Zn 0.03 -1.94 2.60 → -0.14 -2.16 2.93", "O 3.21 -5.49 1.87 → 3.22 -5.55 1.93", "O 4.72 -2.85 1.88 → 4.87 -2.82 1.92", "Zn 0.02 0.03 5.13 → -0.01 -0.01 4.74", "O 1.64 0.92 -5.90 → 1.68 0.95 -5.58", "Zn 5.09 -2.80 -0.12 → 4.98 -2.84 -0.04", "Zn 3.35 -5.82 -0.15 → 3.29 -5.71 -0.03", "O 3.23 -0.01 1.97 → 3.17 -0.05 1.99", "Zn 1.52 -4.78 2.82 → 1.64 -4.69 2.66", "Zn 3.27 -1.75 2.83 → 3.31 -1.93 2.64", "Zn -1.59 0.94 -2.66 → -1.86 1.01 -2.91", "Zn -0.14 -1.80 -2.96 → 0.03 -1.88 -2.54", "Zn 3.36 -1.86 -2.71 → 3.29 -1.90 -2.63", "Zn 1.66 -4.79 -2.70 → 1.60 -4.75 -2.67", "Zn 3.25 0.06 -5.17 → 3.39 -0.11 -5.27", "Zn 3.29 -0.12 0.03 → 3.39 -0.07 0.01", "O 4.91 -4.70 -0.63 → 4.86 -4.70 -0.65", "Zn 1.63 2.80 -5.25 → 1.65 2.98 -5.32", "O -1.60 0.91 4.51 → -1.66 0.94 4.62", "Zn 4.91 -4.72 2.64 → 4.87 -4.68 2.57", "O 0.01 -1.87 4.59 → 0.01 -1.93 4.82", "O -1.58 2.77 -3.27 → -1.66 2.83 -3.33", "O 0.01 5.58 -3.21 → -0.02 5.50 -3.18", "O -3.09 3.74 -0.69 → -3.14 3.75 -0.68", "O 1.61 2.81 1.94 → 1.64 2.81 2.00", "O 3.24 3.57 -0.69 → 3.20 3.65 -0.65", "Zn 3.26 3.65 -2.69 → 3.28 3.74 -2.64", "O 0.00 5.58 1.97 → 0.00 5.62 1.99", "Zn 4.90 0.92 -2.63 → 4.88 0.94 -2.64", "Zn -3.21 -0.07 -0.01 → -3.29 -0.09 0.01", "O -1.59 -2.81 1.96 → -1.61 -2.85 1.94", "Zn -1.67 -2.82 0.02 → -1.60 -2.63 -0.02", "O -3.21 -0.02 1.93 → -3.22 -0.04 1.97", "O -1.53 6.57 -0.64 → -1.60 6.66 -0.64", "O -1.64 2.78 1.94 → -1.60 2.76 1.91", "Zn -0.03 3.72 2.61 → -0.01 3.73 2.56"]}, "run_times": ["r²SCAN single point, in the DFT code, 2 runs (97 atoms): 10 s each on 16 vCPUs (AMD EPYC).", "HSE06 single point, in the DFT code, 2 runs (97 atoms): 58 to 68 s each on 16 vCPUs (AMD EPYC).", "RPA+ single point on r²SCAN's orbitals, in the DFT code, 2 runs (97 atoms): 1,683 to 1,757 s each on 32 vCPUs (AMD EPYC).", "RPA+ single point on HSE06's orbitals, in the DFT code, 2 runs (97 atoms): 2,222 to 2,626 s each on 32 vCPUs (AMD EPYC)."]}